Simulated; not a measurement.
{"formula": "Ca2ZnMoO6", "space_group": "P2_1/c", "property": "large polarons", "method": {"name": "r²SCAN, by Fröhlich's model and Feynman's solution of it, from the band masses, the Born charges and the vibrations at Γ", "program": "dft", "known_error": "In our tests on six simple semiconductors and halides, the electrons' coupling lay within 20% of the value that follows from measurements in five (listed by Devreese, arXiv:cond-mat/0004497) and was half of it in CuCl (whose measured phonon we took from memory), and holes, edges of d or f bands and compounds of Pb, Bi or Po weren't tested."}, "notes": ["Masses are in electron masses, at the polar phonons' energy from each band edge, and α is the Fröhlich coupling. The model leaves out short-range forces, which can trap a carrier whatever its α.", "Here k is in the reciprocal vectors of the cell that is given.", "The remaining notes are on the crystal's structure and ground state.", "The gap in r²SCAN is typically 20 to 30% too narrow, by our tests."], "structure": {"cell": {"a": 5.393, "b": 5.59, "c": 9.36, "beta": 124.9}, "sites": [["Ca", "4e", 0.2341, 0.0569, 0.7476], ["Zn", "2a", 0, 0, 0], ["Mo", "2d", 0.5, 0, 0.5], ["O", "4e", 0.1667, 0.1906, 0.4546], ["O", "4e", 0.2618, 0.716, 0.4483], ["O", "4e", 0.3533, 0.03, 0.2599]], "relaxed_in": "r²SCAN", "starting_structure": "a calculated one from the Alexandria database"}, "values": {"electron_frohlich_coupling": null, "electron_polaron_binding_meV": null, "electron_polaron_mass_m_e": null, "hole_frohlich_coupling": 2.93, "hole_polaron_binding_meV": 217, "hole_polaron_mass_m_e": null, "mean_longitudinal_polar_phonon_meV": 71}, "ground_state": {"method": "r²SCAN", "program": "dft", "energy_above_hull_meV_per_atom": 33, "magnetic_order": "none"}, "notes_on_the_results": {"notes": ["ε∞ is 5.03 and ε₀ is 33.3, and 1/ε∞ − 1/ε₀, as a mean over directions, is 0.169. The longitudinal polar modes that screen most lie between 33 and 93 meV.", "Electrons, at Γ: the conductivity mass is 3.1, and α uses ⟨√m⟩² = 2.5. Summed over the polar modes, α is 3.73, and with a mean phonon of 71 meV the length √(ħ/2mω) is 4.7 Å. The polaron is bound by 280 meV, and its mass is 7.5. So heavy a carrier, with so short a length, may really be a small polaron, which this model doesn't describe. None of these numbers for the electrons counts as a value, since in r²SCAN another valley at the zone-boundary point k = (0.5, 0, 0), or a flat stretch of the band, lies within 0.05 eV of their edge, and the model leaves that out.", "Holes, at the zone-boundary point k = (0.5, 0, 0): the conductivity mass is 2.1, and α uses ⟨√m⟩² = 1.5. Summed over the polar modes, α is 2.93, and with a mean phonon of 71 meV the length √(ħ/2mω) is 5.9 Å. The polaron is bound by 217 meV, and its mass is 4.2. With the band's anisotropy, the coupling adds to the polaron's mass, to first order, as α = 3.35 would in a round band. By direction and band, the masses run from about 0.67 to 7.7 or more, so one mass stands for them only roughly. So heavy a carrier, with so short a length, may really be a small polaron, which this model doesn't describe. Many carriers would lie further from the edge than the band was followed, so the conductivity mass and the polaron's mass are rough. The band is no ellipsoid, and by a rough estimate its warping could change the polaron's mass by over a fifth. So the polaron's mass counts as no value. Another valley at the zone-boundary point k = (0, 0.5, 0.5), 0.06 eV further from the gap, is left out. By another interpolation of the bands, summed over the whole zone with any other valleys, the conductivity mass is about 2.3 instead.", "Each band within 0.12 eV of an edge is calculated out to 0.4 Å⁻¹ from it, and interpolated smoothly between the calculated directions. The conductivity mass is from the carriers' mean squared speed in those bands, by Boltzmann's weights. Their kT is set to two fifths of the phonons' energy, so that a parabolic band's current would be carried at that energy.", "For the coupling and the range of masses, a band is taken as a parabola in each direction, which understates α and the polaron's mass where it flattens further out. Where it doesn't reach the phonons' energy, the parabola is fitted where it comes nearest to that, and is rough. In the coupling, a split-off band counts by its Boltzmann factor at 300 K, or is left out if it's over 0.04 eV away and flat in some direction. A polaron's mass is the conductivity mass times the factor that Feynman's whole solution gives for the ellipsoid that best fits its band."]}, "run_times": {"this_property": ["r²SCAN DFPT Γ-point phonons, permittivity and Born charges with their ground state (20 atoms, 72 k-points, further k-points of its own for the field's response): 93 s on 16 vCPUs (Intel Xeon).", "r²SCAN single point with band energies, 2 runs (20 atoms, 36 k-points, bands at 105 k-points): 12 to 21 s each on 16 vCPUs (Intel Xeon).", "r²SCAN single point with band energies, 6 runs (20 atoms, 36 k-points): from 15 s (bands at 15 k-points) to 34 s (bands at 16 k-points) on 4 vCPUs (Intel Xeon), summing to 2.1 min.", "r²SCAN single point with band energies (20 atoms, 36 k-points, bands at 169 k-points): 32 s on 4 vCPUs (Intel Xeon).", "Together these used 44 vCPU-minutes."]}}